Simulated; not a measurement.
{"material": "Au(111) on VC(001) (rock salt structure)", "family": "metal films on conducting carbides and nitrides", "design": {"metal": "Au(111)", "substrate": "VC(001)"}, "interface": "Au(111) on VC(001) (rock salt structure)", "metal_structure": "fcc", "model": "A clean film on a clean face, at 0 K. It is strained to a common cell with at least six of its atoms to a layer, and never to a smaller one or a multiple of that, even where the two lattices match, so it usually meets the face at many different sites. The work of adhesion is the work to part them, or twice the metal's surface energy if that is less. The contact angle follows from it by the Young–Dupré equation.", "method": "r²SCAN+rVV10 with PAW at 450 eV, in the DFT code. The learned potential PET-MAD searched for the face's reconstruction and the film's placing, and DFT relaxed the lowest that it found, with the ceramic's lower half held and the film's outer layers rigid. There is no dipole correction. Each material's crystal and surface energy, and an insulator's band edges, were calculated once beforehand, and aren't among this design's timed runs.", "check_against_measurements": {"summary": "The work of adhesion was compared with published wetting, mostly read at second hand (Samsonov 1980, Xiao 1996, Nicholas 1998, Frage 2002, and others). Nearly all is of liquid drops, whose works were divided by 0.78, the median ratio of the liquids' measured tensions to the calculated surface energies. Only six pairs on these crystals were scored, too few for a verdict. Changes between Ag, Cu, Co and Ni on TiN were 0.89 J/m² off, against 1.68 for predicting none. The one change of substrate was 2.7 J/m² off, against a single doubtful angle for Co on ZrN, so the least change is supported only for a change of metal. On TiN and TiC, Ag, Cu, Co and Sn came out 0.5 to 1.2 J/m² too high. Pairs that reacted in the laboratory or were disputed were left out, though some are allowed here, such as Co on TiC. The angle was not scored, and the height is unchecked. Those six are all on the rock salt structure. Two that were found later, Cu on Mo₂C and Ag on Ti₂SnC, were missed by 0.1 and 0.2 J/m². The second was calculated to wet fully, so its value is just twice silver's surface energy. The other structures are unchecked, as are films of Sb, Bi and compounds.", "properties": {"work of adhesion": {"bar": "missed, with an error in a change of 1.30 J/m² where at most 0.45 was allowed, on 4 independent changes where 8 were needed", "least_change_taken_as_resolved": "1.5 J/m²"}}}, "work_of_adhesion_J_per_m2": 1.68, "work_to_part_J_per_m2": 1.68, "work_to_part_before_sides_relax_J_per_m2": 1.76, "work_to_part_by_PET_MAD_J_per_m2": 0.71, "contact_angle_degrees": 68, "metal_surface_energy_J_per_m2": 1.22, "ceramic_surface_energy_mean_of_both_faces_J_per_m2": 1.71, "first_layer_above_highest_ceramic_atom_angstrom": 2.41, "first_layer_to_nearest_ceramic_atom": {"Au–C": {"least_angstrom": 2.31, "mean_angstrom": 2.72}, "Au–V": {"least_angstrom": 2.78, "mean_angstrom": 2.86}}, "area_angstrom2": 85.6, "film_principal_strains": [0.0436, -0.0607], "angle_as_laid_between_film_shortest_in_plane_bond_and_face_shortest_repeat_degrees": 14.0, "k_mesh": [3, 3, 1], "structure_relaxed_by_PET_MAD": {"cell_angstrom": [[-5.852, 5.852, 0.0], [-8.779, -5.852, 0.0], [0.0, 0.0, 27.06]], "elements": ["C", "C", "C", "C", "C", "C", "C", "C", "C", "C", "V", "V", "V", "V", "V", "V", "V", "V", "V", "V", "C", "C", "C", "C", "C", "C", "C", "C", "C", "C", "V", "V", "V", "V", "V", "V", "V", "V", "V", "V", "C", "C", "C", "C", "C", "C", "C", "C", "C", "C", "V", "V", "V", "V", "V", "V", "V", "V", "V", "V", "C", "C", "C", "C", "C", "C", "C", "C", "C", "C", "V", "V", "V", "V", "V", "V", "V", "V", "V", "V", "Au", "Au", "Au", "Au", "Au", "Au", "Au", "Au", "Au", "Au", "Au", "Au", "Au", "Au", "Au", "Au", "Au", "Au", "Au", "Au", "Au", "Au", "Au", "Au", "Au", "Au", "Au", "Au", "Au", "Au", "Au", "Au", "Au", "Au", "Au", "Au", "Au", "Au", "Au", "Au", "Au", "Au", "Au", "Au", "Au", "Au", "Au", "Au"], "positions_angstrom": [[-10.242, 1.463, 5.5], [-7.316, -1.464, 5.5], [-7.316, 1.463, 5.5], [-7.316, 4.389, 5.5], [-4.39, -1.464, 5.5], [-4.39, 1.463, 5.5], [-4.39, 4.389, 5.5], [-1.464, 1.463, 5.5], [-10.242, -1.464, 5.5], [-7.316, -4.39, 5.5], [-11.705, -0.0, 5.676], [-8.779, -2.926, 5.676], [-8.779, -0.0, 5.676], [-8.779, 2.926, 5.676], [-5.853, -2.926, 5.676], [-5.853, -0.0, 5.676], [-5.853, 2.926, 5.676], [-2.927, -0.0, 5.676], [-2.927, 2.926, 5.676], [-0.0, -0.0, 5.676], [-11.705, 0.0, 7.616], [-8.779, -2.926, 7.616], [-8.779, 0.0, 7.616], [-8.779, 2.926, 7.616], [-5.852, -2.926, 7.616], [-5.852, 0.0, 7.616], [-5.852, 2.926, 7.616], [-2.926, 0.0, 7.616], [-2.926, 2.926, 7.616], [-0.0, 0.0, 7.616], [-10.242, 1.463, 7.616], [-7.316, -1.463, 7.616], [-7.316, 1.463, 7.616], [-7.316, 4.389, 7.616], [-4.389, -1.463, 7.616], [-4.389, 1.463, 7.616], [-4.389, 4.389, 7.616], [-1.463, 1.463, 7.616], [-10.242, -1.463, 7.616], [-7.316, -4.389, 7.616], [-10.239, 1.455, 9.688], [-7.318, -1.461, 9.679], [-7.31, 1.469, 9.674], [-7.317, 4.394, 9.688], [-4.394, -1.472, 9.675], [-4.385, 1.46, 9.68], [-4.386, 4.394, 9.694], [-1.466, 1.46, 9.683], [-10.238, -1.462, 9.684], [-7.317, -4.394, 9.695], [-11.712, -0.0, 9.671], [-8.774, -2.928, 9.676], [-8.776, 0.006, 9.669], [-8.782, 2.929, 9.657], [-5.862, -2.937, 9.656], [-5.85, -0.0, 9.65], [-5.84, 2.942, 9.654], [-2.935, -0.006, 9.675], [-2.933, 2.935, 9.676], [0.009, 0.001, 9.669], [-11.691, -0.007, 11.878], [-8.779, -2.911, 11.844], [-8.752, 0.02, 11.83], [-8.778, 2.924, 11.77], [-5.861, -2.933, 11.779], [-5.851, -0.0, 11.755], [-5.844, 2.932, 11.78], [-2.949, -0.02, 11.83], [-2.923, 2.914, 11.845], [-5.866, 5.861, 11.88], [-10.222, 1.46, 11.659], [-7.302, -1.431, 11.643], [-7.281, 1.504, 11.638], [-7.331, 4.384, 11.656], [-4.428, -1.511, 11.64], [-4.407, 1.437, 11.643], [-4.402, 4.388, 11.663], [-1.467, 1.458, 11.636], [-10.233, -1.46, 11.641], [-7.302, -4.382, 11.664], [-14.734, 3.442, 14.105], [-11.994, 4.479, 14.369], [-9.25, 5.422, 14.1], [-15.284, 0.453, 14.172], [-12.721, 1.63, 14.509], [-10.067, 2.542, 14.386], [-7.405, 3.353, 14.39], [-13.529, -1.584, 14.514], [-16.834, 5.427, 14.184], [-14.106, 6.296, 14.147], [-11.354, 7.259, 14.383], [-17.406, 2.429, 14.082], [-16.334, 3.764, 16.556], [-13.676, 4.731, 16.683], [-10.917, 5.725, 16.766], [-17.016, 0.872, 16.531], [-14.394, 1.841, 16.764], [-11.656, 2.839, 16.845], [-8.97, 3.815, 16.76], [-15.101, -1.09, 16.803], [-12.41, -0.134, 16.802], [-9.76, 0.811, 16.691], [-12.951, 7.607, 16.767], [-18.994, 2.739, 16.824], [-17.907, 4.102, 19.192], [-15.225, 5.078, 19.192], [-12.543, 6.053, 19.192], [-9.86, 7.029, 19.192], [-15.957, 2.152, 19.192], [-13.274, 3.127, 19.192], [-10.592, 4.102, 19.192], [-7.91, 5.078, 19.192], [-14.006, 0.201, 19.192], [-11.323, 1.176, 19.192], [-8.641, 2.152, 19.192], [-5.959, 3.127, 19.192], [-14.819, 3.452, 21.56], [-12.136, 4.428, 21.56], [-9.454, 5.403, 21.56], [-15.55, 0.526, 21.56], [-12.868, 1.501, 21.56], [-10.186, 2.477, 21.56], [-7.503, 3.452, 21.56], [-13.599, -1.425, 21.56], [-16.769, 5.403, 21.56], [-14.087, 6.378, 21.56], [-11.405, 7.354, 21.56], [-17.501, 2.477, 21.56]]}, "structure_relaxed_by_DFT": {"cell_angstrom": [[-5.852, 5.852, 0.0], [-8.779, -5.852, 0.0], [0.0, 0.0, 27.06]], "elements": ["C", "C", "C", "C", "C", "C", "C", "C", "C", "C", "V", "V", "V", "V", "V", "V", "V", "V", "V", "V", "C", "C", "C", "C", "C", "C", "C", "C", "C", "C", "V", "V", "V", "V", "V", "V", "V", "V", "V", "V", "C", "C", "C", "C", "C", "C", "C", "C", "C", "C", "V", "V", "V", "V", "V", "V", "V", "V", "V", "V", "C", "C", "C", "C", "C", "C", "C", "C", "C", "C", "V", "V", "V", "V", "V", "V", "V", "V", "V", "V", "Au", "Au", "Au", "Au", "Au", "Au", "Au", "Au", "Au", "Au", "Au", "Au", "Au", "Au", "Au", "Au", "Au", "Au", "Au", "Au", "Au", "Au", "Au", "Au", "Au", "Au", "Au", "Au", "Au", "Au", "Au", "Au", "Au", "Au", "Au", "Au", "Au", "Au", "Au", "Au", "Au", "Au", "Au", "Au", "Au", "Au", "Au", "Au"], "positions_angstrom": [[-10.242, 1.463, 5.5], [-7.316, -1.464, 5.5], [-7.316, 1.463, 5.5], [-7.316, 4.389, 5.5], [-4.39, -1.464, 5.5], [-4.39, 1.463, 5.5], [-4.39, 4.389, 5.5], [-1.464, 1.463, 5.5], [-10.242, -1.464, 5.5], [-7.316, -4.39, 5.5], [-11.705, -0.0, 5.676], [-8.779, -2.926, 5.676], [-8.779, -0.0, 5.676], [-8.779, 2.926, 5.676], [-5.853, -2.926, 5.676], [-5.853, -0.0, 5.676], [-5.853, 2.926, 5.676], [-2.927, -0.0, 5.676], [-2.927, 2.926, 5.676], [-0.0, -0.0, 5.676], [-11.705, 0.0, 7.616], [-8.779, -2.926, 7.616], [-8.779, 0.0, 7.616], [-8.779, 2.926, 7.616], [-5.852, -2.926, 7.616], [-5.852, 0.0, 7.616], [-5.852, 2.926, 7.616], [-2.926, 0.0, 7.616], [-2.926, 2.926, 7.616], [0.0, 0.0, 7.616], [-10.242, 1.463, 7.616], [-7.316, -1.463, 7.616], [-7.316, 1.463, 7.616], [-7.316, 4.389, 7.616], [-4.389, -1.463, 7.616], [-4.389, 1.463, 7.616], [-4.389, 4.389, 7.616], [-1.463, 1.463, 7.616], [-10.242, -1.463, 7.616], [-7.316, -4.389, 7.616], [-10.24, 1.459, 9.704], [-7.319, -1.465, 9.7], [-7.313, 1.465, 9.699], [-7.317, 4.392, 9.703], [-4.39, -1.465, 9.7], [-4.384, 1.466, 9.699], [-4.386, 4.393, 9.706], [-1.464, 1.462, 9.7], [-10.24, -1.463, 9.702], [-7.319, -4.394, 9.706], [-11.702, -0.003, 9.637], [-8.783, -2.926, 9.633], [-8.781, -0.002, 9.638], [-8.779, 2.929, 9.637], [-5.854, -2.932, 9.636], [-5.85, -0.003, 9.633], [-5.849, 2.938, 9.635], [-2.924, -0.004, 9.633], [-2.92, 2.935, 9.632], [-0.002, -0.006, 9.635], [-11.695, -0.004, 11.817], [-8.774, -2.916, 11.816], [-8.759, 0.015, 11.786], [-8.78, 2.924, 11.749], [-5.856, -2.931, 11.747], [-5.851, -0.0, 11.732], [-5.85, 2.929, 11.757], [-2.941, -0.015, 11.798], [-2.927, 2.918, 11.819], [-5.859, 5.857, 11.827], [-10.233, 1.463, 11.652], [-7.307, -1.452, 11.647], [-7.29, 1.482, 11.645], [-7.325, 4.381, 11.652], [-4.414, -1.485, 11.65], [-4.396, 1.457, 11.642], [-4.396, 4.392, 11.654], [-1.466, 1.456, 11.639], [-10.233, -1.459, 11.644], [-7.308, -4.391, 11.653], [-14.698, 3.456, 14.081], [-11.954, 4.475, 14.271], [-9.214, 5.448, 14.1], [-15.278, 0.491, 14.175], [-12.694, 1.611, 14.409], [-10.004, 2.529, 14.298], [-7.332, 3.426, 14.327], [-13.44, -1.5, 14.424], [-16.728, 5.454, 14.184], [-14.021, 6.326, 14.16], [-11.286, 7.306, 14.306], [-17.356, 2.462, 14.074], [-16.332, 3.765, 16.534], [-13.653, 4.719, 16.6], [-10.913, 5.719, 16.66], [-17.01, 0.871, 16.534], [-14.368, 1.852, 16.667], [-11.632, 2.842, 16.716], [-8.957, 3.813, 16.656], [-15.082, -1.089, 16.698], [-12.4, -0.116, 16.705], [-9.74, 0.824, 16.628], [-12.933, 7.614, 16.654], [-18.996, 2.748, 16.703], [-17.948, 4.093, 19.027], [-15.265, 5.069, 19.027], [-12.583, 6.044, 19.027], [-9.901, 7.02, 19.027], [-15.997, 2.142, 19.027], [-13.314, 3.118, 19.027], [-10.632, 4.093, 19.027], [-7.95, 5.069, 19.027], [-14.046, 0.192, 19.027], [-11.364, 1.167, 19.027], [-8.681, 2.142, 19.027], [-5.999, 3.118, 19.027], [-14.859, 3.443, 21.394], [-12.177, 4.418, 21.394], [-9.494, 5.394, 21.394], [-15.59, 0.517, 21.394], [-12.908, 1.492, 21.394], [-10.226, 2.468, 21.394], [-7.543, 3.443, 21.394], [-13.64, -1.434, 21.394], [-16.81, 5.394, 21.394], [-14.127, 6.369, 21.394], [-11.445, 7.345, 21.394], [-17.541, 2.468, 21.394]]}, "run_times": ["search of a film's placings with PET-MAD (128 atoms): 61 s on 16 vCPUs (AMD EPYC).", "r²SCAN+rVV10 relaxation of a slab, 5 runs (48 to 128 atoms): 52 to 399 s each on 16 vCPUs (AMD EPYC)."]}